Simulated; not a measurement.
{"formula": "Y2C", "space_group": "Cmcm", "property": "relaxed structure and formation energy", "method": {"name": "r²SCAN", "program": "dft", "known_error": "On alloys and other crystals with few anions or none in our tests, it missed measured formation enthalpies by 0.05 eV per atom and volumes by 1.5% on average. Its competing phases and elements may have used any of our builds. Put on one zero, their energies agreed within 0.13 meV per atom in nine of ten, but about one magnetic run in fifty ended in another state."}, "notes": ["A learned potential took the relaxation's first steps, and DFT finished it. No distortion of lower symmetry was looked for, except any that an order of spins or orbitals brings, so the crystal may be unstable against one.", "The hull is built from a list of measured and predicted phases of these elements, in the same method. Most of those were relaxed by a learned potential and then loosely by DFT, which in a few left the potential's cell as it was.", "In our tests the cohesive energies of 22 transition metals missed by 0.4 eV per atom on average, and a compound carries its elements' errors in proportion.", "The states at the Fermi level are averaged over about 0.1 eV.", "A label such as Y1 counts that element's sites, in the structure's order.", "The formation energy is relative to hcp Y (ferromagnetic in r²SCAN, unlike the real metal; the moments lower that metal by about 40 meV per Y atom) and graphite.", "r²SCAN can give a metal moments that are too large, or that the real one lacks, and can choose the wrong order."], "caution": "Some of these results are doubtful; see the notes after them.", "values": {"formation_energy_eV_per_atom": -0.334, "energy_above_hull_meV_per_atom": 84, "cohesive_energy_eV_per_atom": 5.62, "band_gap_eV": 0.0, "states_at_fermi_level_per_eV_per_atom": 0.42, "unenhanced_sommerfeld_coefficient_mJ_per_K2_per_mol_of_atoms": 0.99, "density_g_per_cm3": 4.45, "volume_Å3_per_atom": 23.61, "magnetic_order": "ferromagnetic", "kind_of_order_is_decided_in_this_method": false, "net_moment_μB_per_formula_unit": 0.14, "dimensions_of_bonding": 3, "is_polar": false, "nearest_neighbours_Å": {"Y–C": 2.4}, "neighbours": {"Y1": "2 C at 2.40 Å (96° apart) and 9 Y at 3.35 to 3.62 Å", "Y2": "4 C (2 at 2.49 and 2 at 2.58 Å) and 11 Y at 3.35 to 3.61 Å", "C": "6 Y (2 at 2.40, 2 at 2.49 and 2 at 2.58 Å) [CY₆ octahedron, angles 86 to 96°]"}, "lowest_mixture_of_other_formulas": [{"formula": "Y3C2", "space_group": "P-3m1", "share_of_atoms": 0.833, "formation_energy_eV_per_atom": -0.424, "structure_is_from": "Alexandria"}, {"formula": "Y", "share_of_atoms": 0.167}], "energy_above_that_mixture_meV_per_atom": 20}, "measured": ["Measured on Y2C (R-3m): band gap 0 eV (metallic, no gap).", "Measured on Y2C (R-3m): volume 22.71 Å³/atom (diffraction)."], "structure": {"cell": {"a": 3.572, "b": 15.439, "c": 5.138}, "sites": [["Y", "4c", 0, 0.0828, 0.25], ["Y", "4c", 0, 0.3, 0.25], ["C", "4c", 0, 0.6871, 0.25]], "relaxed_in": "r²SCAN", "before_relaxation": {"source": "a calculated one from the Alexandria database", "space_group": "Cmcm", "cell": {"a": 3.573, "b": 15.577, "c": 5.117}, "sites": [["Y", "4c", 0, 0.0837, 0.25], ["Y", "4c", 0, 0.3001, 0.25], ["C", "4c", 0, 0.6867, 0.25]]}}, "notes_on_the_results": {"notes": ["A rougher run with slight opposed spins ended close enough in energy to parallel spins that those may not be the lowest, so the kind of order isn't decided.", "In a separate calculation of its elastic constants at 0 K, a strain lowered the structure's energy, so it came out mechanically unstable. These values are for it undistorted.", "Through its 2 C, Y1 shares an edge with 1 Y, and corners with 8 Y (Y–C–Y 93 to 178°). Through its 4 C, Y2 shares edges with 5 Y, and corners with 10 Y (Y–C–Y 91 to 178°).", "The crystal lies 84 meV per atom above another structure of this formula, a measured one (COD 1531888) in space group R-3m. That structure has a formation energy of −0.418 eV per atom and 23.2 Å³ per atom, and is listed with 3 atoms in its primitive cell. On its own mesh of k-points, that structure's gap is zero in r²SCAN."]}, "run_times": {"relaxation_and_ground_state": ["The learned potential PET-MAD, first guess at the structure, which DFT may not use (6 atoms): 17 s on 4 vCPUs (AMD EPYC).", "r²SCAN single point, 9 runs (6 atoms): from 7 s (360 k-points, light settings) to 39 s (360 k-points, spin-polarised, light settings) on 4 vCPUs (AMD EPYC), summing to 3.1 min.", "r²SCAN single point, 3 runs (spin-polarised): from 11 s (12 atoms, 200 k-points, light settings) to 18 s (6 atoms, 756 k-points) on 16 vCPUs (AMD EPYC), summing to 41 s.", "r²SCAN relaxation (6 atoms, 288 k-points, spin-polarised, 6 steps): 14 s on 16 vCPUs (AMD EPYC).", "r²SCAN relaxation (6 atoms, 288 k-points, 4 steps): 13 s on 4 vCPUs (AMD EPYC).", "r²SCAN single point with band energies (6 atoms, 756 k-points, bands at 284 k-points, spin-polarised): 19 s on 16 vCPUs (AMD EPYC).", "Together these used 34 vCPU-minutes."]}}